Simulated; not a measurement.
{"material": "amorphous Hf₅₆Si₃₉Y₅ oxide", "family": "amorphous high-κ oxides", "design": {"base": "Hf", "second": "Y", "second_percent": 5, "third": "Si", "third_percent": 39, "fourth": null, "fourth_percent": 0, "nitrogen": 0}, "nominal_atomic_percent": {"Hf": 18.82, "O": 66.39, "Si": 13.11, "Y": 1.68}, "method": "One cell of this glass, which learned potentials quenched from the melt and DFT then relaxed. One cell's values scatter about the glass's. Springs kept the hot anions from pairing. So fast a quench leaves more disorder than a real glass has, and the composition may really crystallise or unmix. VASP then calculated the cells in r²SCAN+rVV10 at one k-point, without spin. A cell counts as relaxed if no force is over 0.15 eV/Å. A learned potential proposes how the ions follow a strain or a field, and directions in which it slides are pinned. That can leave one cell's modulus a fifth too high. The moduli are Voigt's averages, an upper bound. Neighbours are counted within 1.32 times the cation's usual distance to its three nearest anions, and their means are over the cations. The mean bond length averages each kind of bond's median. The formation energy is from the elements' crystals and molecules, whose runs had their own cutoff and k-meshes, with no correction. The electrons' responses are plain r²SCAN's. The spectrum is of independent electrons on a finer mesh, with the empty bands raised by HSE06's shift. Tauc's line is fitted where α is 30,000 to 200,000 per cm, and no gap is given where it ends well below the cells' lowest transitions. The index is at 633 nm, from ε∞ in a finite field, with that spectrum's dispersion.", "check_against_measurements": {"summary": "Against measurements on dense films and bulk glasses of oxides and oxynitrides, this method's mean error, and its root-mean-square error in a change, were: density 1% low and 5% (45 cases); Young's modulus 18% low and 21% (29 cases); index 1% high and 3% (34 cases); dielectric constant κ 3% low and 37% (76 cases); Tauc gap 13% low and 23% (31 cases, and 1 with no value). Over amorphous materials of all sorts, they were 1% high and 2% for 50 bond lengths, and 1% high and 13% for 53 coordination numbers. No formation energy or thermal conductivity was compared.", "properties": {"density": {"bar": "met", "least_change_taken_as_resolved": "12%"}, "Young's modulus": {"bar": "missed, with an error in a change of 21% (23% among films), against a bar of 11% and 64% for predicting no change", "least_change_taken_as_resolved": "26%"}, "refractive index": {"bar": "missed, with an error in a change of 4.1% among films, against a bar of 3.5% and 19% for predicting no change", "least_change_taken_as_resolved": "7%"}, "dielectric constant κ": {"bar": "missed, with an error in a change of 37% (45% among films), against a bar of 15% and 90% for predicting no change", "least_change_taken_as_resolved": "57%"}, "Tauc gap": {"bar": "missed, with an error in a change of 23%, against a bar of 9% and 39% for predicting no change", "least_change_taken_as_resolved": "26%"}, "mean bond length": {"bar": "missed, with an error in a change of 2.7% among films, against a bar of 2% and 22% for predicting no change", "least_change_taken_as_resolved": "4%"}, "mean coordination number": {"bar": "missed, with an error in a change of 13% (15% among films), against a bar of 10% and 69% for predicting no change", "least_change_taken_as_resolved": "17%"}}}, "atoms_in_the_cell": {"Hf": 19, "O": 67, "Si": 13, "Y": 2}, "density_g_per_cm3": 6.763, "youngs_modulus_gpa": 108.592, "mean_coordination": 5.588, "mean_bond_length_angstrom": 2.0, "formation_energy_ev_per_atom": -3.413, "bulk_modulus_gpa": 88.223, "shear_modulus_gpa": 41.932, "failures": [], "structure_from_the_learned_potential": {"cubic_cell_side_angstrom": 10.75, "positions_angstrom": {"Hf": [[2.896, 0.745, 2.679], [0.049, 6.324, 1.416], [2.65, 7.287, 8.053], [6.052, 8.211, 9.239], [3.243, 4.106, 8.213], [0.033, 4.212, 6.049], [3.262, 6.653, 0.752], [6.638, 8.57, 3.313], [8.541, 9.945, 0.691], [6.572, 1.44, 3.085], [0.879, 10.299, 5.163], [5.952, 5.08, 10.306], [0.978, 9.194, 0.236], [8.841, 3.415, 1.607], [8.035, 6.015, 4.478], [5.677, 4.667, 2.853], [8.799, 1.092, 6.865], [1.428, 3.774, 2.884], [3.541, 10.26, 8.617]], "O": [[4.836, 0.716, 1.684], [4.476, 4.967, 1.152], [9.231, 7.946, 7.04], [10.504, 10.711, 7.172], [7.163, 6.456, 9.391], [4.076, 4.925, 4.09], [8.58, 1.951, 3.242], [3.598, 1.177, 9.946], [5.335, 0.86, 4.668], [7.212, 8.144, 1.303], [8.921, 6.978, 2.784], [9.824, 0.65, 4.974], [4.303, 8.409, 8.047], [5.022, 9.034, 4.22], [3.959, 7.757, 2.304], [3.041, 7.302, 4.817], [1.581, 5.05, 4.705], [7.184, 4.989, 6.024], [0.119, 2.938, 4.472], [1.925, 9.26, 7.318], [7.398, 10.325, 2.546], [8.273, 1.387, 0.656], [1.517, 0.098, 9.2], [10.358, 4.384, 8.022], [3.33, 5.603, 6.707], [1.667, 3.46, 9.394], [0.186, 8.436, 5.093], [8.965, 5.9, 0.49], [6.276, 6.563, 3.652], [6.344, 3.137, 4.424], [1.892, 5.295, 1.622], [8.486, 1.614, 8.747], [8.852, 3.04, 6.026], [2.594, 9.696, 3.868], [7.836, 9.217, 9.734], [6.145, 1.426, 10.059], [10.234, 3.392, 10.619], [4.947, 6.953, 10.365], [0.846, 6.752, 7.158], [6.379, 2.973, 1.906], [10.612, 2.317, 2.104], [7.838, 8.209, 4.915], [1.787, 3.305, 6.666], [2.74, 2.422, 4.135], [5.005, 3.974, 8.946], [4.99, 9.89, 10.134], [0.339, 5.864, 10.085], [4.122, 2.564, 6.428], [7.572, 3.642, 10.398], [7.982, 4.541, 3.241], [2.177, 0.78, 6.088], [10.36, 10.718, 0.4], [2.163, 10.574, 1.141], [0.816, 0.584, 3.43], [10.739, 8.807, 9.083], [9.884, 5.983, 5.451], [1.491, 7.735, 1.5], [6.697, 2.096, 6.652], [2.5, 8.292, 9.883], [6.777, 5.628, 1.385], [2.906, 5.753, 9.282], [4.806, 0.265, 7.305], [10.362, 4.687, 2.458], [7.738, 10.263, 6.531], [6.679, 8.008, 7.341], [9.861, 8.247, 0.661], [2.413, 2.44, 1.692]], "Si": [[10.204, 1.632, 3.635], [10.503, 7.343, 6.153], [7.807, 8.666, 6.486], [5.26, 1.345, 6.216], [2.649, 2.261, 5.736], [0.248, 4.312, 9.523], [7.965, 6.704, 1.479], [7.24, 3.421, 5.746], [0.687, 9.909, 8.183], [4.906, 0.688, 0.011], [3.064, 5.691, 5.061], [7.63, 2.052, 10.054], [3.602, 8.402, 3.757]], "Y": [[9.245, 7.189, 9.346], [1.106, 1.695, 0.097]]}}, "structure_relaxed_by_dft": {"cubic_cell_side_angstrom": 10.712, "positions_angstrom": {"Hf": [[2.938, 0.79, 2.705], [0.083, 6.359, 1.442], [2.594, 7.213, 8.122], [6.022, 8.214, 9.204], [3.284, 4.035, 8.237], [0.015, 4.199, 6.048], [3.281, 6.71, 0.815], [6.358, 8.485, 3.206], [8.518, 9.877, 0.711], [6.551, 1.395, 2.97], [0.895, 10.275, 5.191], [5.956, 5.075, 10.274], [1.005, 9.187, 0.306], [8.77, 3.422, 1.594], [8.006, 6.025, 4.468], [5.661, 4.612, 2.856], [8.754, 1.086, 6.809], [1.411, 3.784, 2.89], [3.519, 10.302, 8.391]], "O": [[4.811, 0.763, 1.576], [4.51, 5.008, 1.186], [9.129, 7.929, 6.945], [10.449, 10.66, 7.17], [7.132, 6.439, 9.32], [4.053, 4.902, 4.101], [8.538, 1.872, 3.226], [3.579, 1.284, 9.746], [5.183, 0.877, 4.481], [7.172, 8.039, 1.252], [8.94, 6.884, 2.757], [9.823, 0.665, 4.987], [4.202, 8.386, 8.062], [5.0, 8.937, 4.52], [4.159, 7.936, 2.392], [2.941, 7.254, 4.783], [1.553, 5.016, 4.727], [7.104, 4.975, 5.973], [0.1, 2.949, 4.455], [1.883, 9.199, 7.309], [7.274, 10.207, 2.503], [8.191, 1.343, 0.664], [1.521, 0.044, 9.212], [10.286, 4.426, 8.028], [3.292, 5.567, 6.726], [1.656, 3.44, 9.37], [0.187, 8.428, 5.058], [8.998, 5.945, 0.414], [6.251, 6.483, 3.547], [6.272, 3.096, 4.357], [1.942, 5.34, 1.692], [8.496, 1.592, 8.701], [8.829, 3.061, 6.008], [2.617, 9.728, 3.94], [7.8, 9.202, 9.706], [6.126, 1.419, 9.926], [10.192, 3.386, 10.598], [4.973, 6.979, 10.405], [0.785, 6.752, 7.179], [6.401, 2.968, 1.841], [10.566, 2.314, 2.097], [7.688, 8.166, 4.807], [1.759, 3.286, 6.692], [2.678, 2.397, 4.174], [5.07, 3.923, 8.922], [4.884, 9.9, 10.002], [0.424, 5.857, 10.074], [4.131, 2.561, 6.393], [7.581, 3.614, 10.338], [8.016, 4.455, 3.347], [2.214, 0.76, 6.209], [10.324, 10.7, 0.4], [2.199, 10.582, 1.155], [0.833, 0.582, 3.435], [10.688, 8.743, 9.098], [9.852, 5.967, 5.419], [1.56, 7.777, 1.654], [6.702, 2.042, 6.501], [2.435, 8.085, 9.984], [6.921, 5.427, 1.381], [3.013, 5.671, 9.31], [4.868, 0.218, 7.125], [10.336, 4.675, 2.385], [7.684, 10.242, 6.408], [6.587, 8.025, 7.29], [9.884, 8.254, 0.749], [2.427, 2.468, 1.713]], "Si": [[10.177, 1.623, 3.617], [10.447, 7.336, 6.117], [7.696, 8.645, 6.372], [5.248, 1.342, 6.053], [2.627, 2.251, 5.775], [0.252, 4.31, 9.513], [7.973, 6.645, 1.454], [7.23, 3.415, 5.642], [0.651, 9.854, 8.195], [4.845, 0.738, 10.612], [3.034, 5.655, 5.08], [7.614, 2.023, 9.99], [3.601, 8.427, 3.887]], "Y": [[9.245, 7.092, 9.234], [1.097, 1.698, 0.113]]}}, "run_times": ["melt and quench on the learned potential PET-MAD-S 1.6 (with VASP's single points, to correct its pressure), 6 runs (98 to 101 atoms): 5,894 to 10,644 s each on 4 vCPUs (AMD EPYC).", "r²SCAN+rVV10 relaxation in VASP, 6 runs (98 to 101 atoms): 284 to 994 s each on 16 vCPUs (AMD EPYC, Intel Xeon).", "r²SCAN response to a field in VASP, 4 runs (98 to 101 atoms): 1,356 to 2,168 s each on 16 vCPUs (AMD EPYC, Intel Xeon).", "r²SCAN+rVV10 force constants in VASP, 4 runs (98 to 101 atoms): 772 to 1,428 s each on 16 vCPUs (AMD EPYC).", "r²SCAN+rVV10 elastic constants in VASP, 6 runs (98 to 101 atoms): 463 to 1,223 s each on 16 vCPUs (AMD EPYC, Intel Xeon).", "HSE06 levels in VASP, 4 runs (98 to 101 atoms): 163 to 280 s each on 16 vCPUs (AMD EPYC, Intel Xeon).", "r²SCAN optical spectrum in VASP, 4 runs (98 to 101 atoms): 575 to 790 s each on 16 vCPUs (AMD EPYC, Intel Xeon)."]}